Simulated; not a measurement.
{"formula": "La3Ge", "space_group": "P4_2/n", "property": "surface energy and work function", "of": {"face": "(1 0 0)", "termination": "La, with Ge at 0.16 Å beneath it as cut"}, "method": {"name": "r²SCAN on a slab", "program": "dft", "known_error": "In our r²SCAN tests on four faces of Fe and Ni, work functions were 0.25 to 1.0 eV too low, and Fe's mean surface energy matched measurement; other magnets' are untested."}, "notes": ["The slab was started in the crystal's magnetic order, and no other was tried at the face.", "The surface stress is rough: in our test on one face of a metal, it went from 0.8 to 1.9 N/m with the mesh and the thickness.", "The cut breaks 22.3 La–La (3.55 to 4.13 Å) and 9.9 La–Ge (3.24 to 3.30 Å) bonds per nm², for the two new faces together.", "The slab is bare and stoichiometric. A learned potential (PET-OMat) chose its cut and starting positions, from which r²SCAN relaxed it, with its middle held. A reconstruction may have been missed, and no other thickness was tried.", "The remaining notes are on the crystal's structure and ground state.", "r²SCAN can give a metal moments that are too large, or that the real one lacks, and can choose the wrong order."], "caution": "The crystal's structure or ground state is in some doubt; see the notes after the results.", "structure": {"origin_choice": 2, "cell": {"a": 12.829, "c": 6.288}, "sites": [["La", "8g", 0.0276, 0.5714, 0.24], ["La", "8g", 0.1106, 0.2206, 0.0225], ["La", "8g", 0.1385, 0.6657, 0.7214], ["Ge", "8g", 0.0466, 0.2072, 0.5308]], "relaxed_in": "r²SCAN", "starting_structure": "a calculated one from the Open Quantum Materials Database", "slab": {"atoms": 32, "thickness_A": 12.8, "surface_cell": {"a": 6.29, "b": 12.82, "gamma": 90.0}}}, "values": {"surface_energy_J_per_m2": 0.83, "work_function_eV": 2.78, "tensile_surface_stress_averaged_over_directions_N_per_m": 0.7, "outer_atoms_move_out_from_slab_middle_A": {"La": -0.13}}, "ground_state": {"method": "r²SCAN", "program": "dft", "energy_above_hull_meV_per_atom": 11, "magnetic_order": "ferrimagnetic"}, "notes_on_the_results": {"notes": ["Another cut of this face gives 0.83 J/m².", "The remaining notes are on the crystal's structure and ground state.", "In its magnetic order, a distortion shifts atoms by up to 0.08 Å, which is averaged out in the structure that is given."]}, "run_times": {"this_property": ["The learned potential PET-OMat, first guess at the structure, which DFT may not use (32 atoms): 7 s on 4 vCPUs (Intel Xeon).", "The learned potential PET-OMat, screening and relaxations of candidate slabs, 3 runs (at most 96 atoms): from 89 s (1 face) to 4.8 min (12 faces) on 16 vCPUs (AMD EPYC), summing to 8.3 min.", "r²SCAN relaxation in a fixed cell, with its SCF unconverged, 3 runs (64 atoms, 12 k-points, spin-polarised, cell with vacuum): 4.0 to 5.5 h each on 16 vCPUs (AMD EPYC), summing to 15 h.", "r²SCAN relaxation in a fixed cell, out of memory, 2 runs (64 atoms, 12 k-points, spin-polarised, cell with vacuum): 6 s each on 32 vCPUs (AMD EPYC).", "r²SCAN relaxation in a fixed cell, unfinished (64 atoms, 12 k-points, spin-polarised, cell with vacuum): 5.0 h on 16 vCPUs (AMD EPYC).", "r²SCAN relaxation in a fixed cell, 4 runs (spin-polarised, cell with vacuum): from 6.7 min (32 atoms, 18 k-points, 7 steps) to 52 min (64 atoms, 9 k-points, 9 steps) on 16 vCPUs (AMD EPYC), summing to 98 min.", "r²SCAN single point, 6 runs (spin-polarised): from 9.8 min (32 atoms, 45 k-points, cell with vacuum) to 40 min (64 atoms, 25 k-points, cell with vacuum) on 16 vCPUs (AMD EPYC), summing to 2.2 h.", "Together these used 384 vCPU-hours.", "These runs were for 6 cuts of its faces together."]}}